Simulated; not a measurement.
{"formula": "Cs2RbOsO4", "space_group": "C2", "property": "relaxed structure and formation energy", "method": {"name": "r²SCAN", "program": "dft", "known_error": "On oxides and halides in our tests, it missed measured formation enthalpies by 0.07 eV per atom and volumes by 1% on average. Its competing phases and elements may have used any of our builds. Put on one zero, their energies agreed within 0.13 meV per atom in nine of ten, but about one magnetic run in fifty ended in another state."}, "notes": ["The values with spin–orbit coupling rest on a further run, with no atom moved and the spins started along c. All the others leave it out.", "The hull is built from a list of measured and predicted phases of these elements, in the same method. Most of those were relaxed by a learned potential and then loosely by DFT, which in a few left the potential's cell as it was.", "In our tests the cohesive energies of 22 transition metals missed by 0.4 eV per atom on average, and a compound carries its elements' errors in proportion.", "A label such as Cs1 counts that element's sites, in the structure's order.", "The formation energy is relative to bcc Cs, bcc Rb, hcp Os and O₂ molecules.", "Our list of phases has no other structure of this formula, so none was compared.", "The magnetic orders were compared without spin–orbit coupling, which is strong on Os, and can change which is lowest.", "r²SCAN can choose the wrong magnetic order, or give one to a crystal that really has none."], "caution": "Some of these results are doubtful; see the notes after them.", "structure": {"cell": {"a": 9.339, "b": 7.857, "c": 6.731, "beta": 133.71}, "sites": [["Cs", "2a", 0, 0, 0], ["Cs", "2b", 0, 0.7409, 0.5], ["Rb", "2a", 0, 0.499, 0], ["Os", "2b", 0, 0.2522, 0.5], ["O", "4c", 0.1783, 0.2961, 0.4808], ["O", "4c", 0.2017, 0.2302, 0.8844]], "relaxed_in": "r²SCAN", "before_relaxation": {"source": "a calculated one from the Alexandria database", "space_group": "I-4", "cell": {"a": 6.848, "c": 7.96}, "sites": [["Cs", "2a", 0, 0, 0], ["Cs", "2c", 0, 0.5, 0.25], ["Rb", "2b", 0, 0, 0.5], ["Os", "2d", 0, 0.5, 0.75], ["O", "8g", 0.1821, 0.3001, 0.7291]]}}, "values": {"formation_energy_eV_per_atom": -1.493, "energy_above_hull_meV_per_atom": 6, "cohesive_energy_eV_per_atom": 4.19, "band_gap_eV": 0.51, "gap_is_direct": false, "least_direct_gap_eV": 0.57, "density_g_per_cm3": 5.63, "volume_Å3_per_atom": 22.31, "magnetic_order": "ferromagnetic", "kind_of_order_is_decided_in_this_method": false, "net_moment_μB_per_formula_unit": 1.0, "formation_energy_with_spin_orbit_eV_per_atom": -1.495, "band_gap_with_spin_orbit_eV": 0.46, "dimensions_of_bonding": 3, "is_polar": true, "nearest_neighbours_Å": {"Os–O": 1.79, "Rb–O": 2.89, "Cs–O": 2.95}, "neighbours": {"Cs1": "8 O at 3.05 to 3.35 Å", "Cs2": "4 O (2 at 2.95 and 2 at 3.00 Å) [CsO₄ square; 2 more O at 3.91 Å]", "Rb": "8 O at 2.89 to 3.49 Å", "Os": "4 O (2 at 1.79 and 2 at 1.88 Å) [OsO₄, with angles of 91, 158 and 169°]", "O1": "1 Os at 1.79 Å, 2 Rb at 2.89 and 3.49 Å and 3 Cs (1 at 2.95, 1 at 3.05 and 1 at 3.35 Å)", "O2": "1 Os at 1.88 Å, 2 Rb at 2.95 and 3.26 Å and 3 Cs (1 at 3.00, 1 at 3.07 and 1 at 3.14 Å)"}, "shortest_distances_of_other_pairs_Å": {"Cs–Os": 3.84, "Cs–Rb": 3.87, "Cs–Cs": 3.87, "Rb–Os": 3.88}, "lowest_mixture_of_other_formulas": [{"formula": "Cs3OsO4", "space_group": "I4/mmm", "share_of_atoms": 0.667, "formation_energy_eV_per_atom": -1.499, "structure_is_from": "Alexandria"}, {"formula": "Rb3OsO4", "space_group": "I4/mmm", "share_of_atoms": 0.333, "formation_energy_eV_per_atom": -1.497, "structure_is_from": "Alexandria"}], "energy_above_that_mixture_meV_per_atom": 6}, "notes_on_the_results": {"notes": ["DFT reaches this structure both by itself and after a learned potential has taken the relaxation's first steps. No distortion of lower symmetry was looked for, except any that an order of spins or orbitals brings, so the crystal may be unstable against one.", "Another state ties with parallel spins, which are shown by convention.", "The lowest orders that were compared lie within 1 meV per magnetic atom of each other, so in this method the crystal would order only below about 10 K, if at all, unless other pairs of spins couple more strongly.", "The crystal's relaxation began in space group I-4 with 8 atoms in the primitive cell, and didn't keep that symmetry.", "The magnetic order is undecided, since the lowest states are too close to rank with confidence.", "The starting structure's symmetry leaves electrons in a partly filled degenerate level, so strains that split it were tried too, and led to this state.", "The band gap is indirect, from Γ to the zone-boundary point k = (0, 1, 0). Both edges of the gap belong to the majority spin. The least direct gap within one spin lies at the zone-boundary point k = (0, 1, 0). Here k is in the reciprocal axes of the conventional cell.", "Without a U, the gap in r²SCAN of a compound with moments on an open d shell can be several times too narrow."]}, "run_times": {"relaxation_and_ground_state": ["The learned potential PET-MAD, first guess at the structure, which DFT may not use (8 atoms): 11 s on 4 vCPUs (AMD EPYC).", "r²SCAN single point, 10 runs (8 atoms): from 8 s (192 k-points, light settings) to 41 s (200 k-points, spin-polarised) on 4 vCPUs (Intel Xeon), summing to 3.4 min.", "r²SCAN single point, 9 runs (spin-polarised): from 7 s (16 atoms, 60 k-points, light settings) to 92 s (32 atoms, 64 k-points, light settings) on 16 vCPUs, summing to 2.9 min.", "r²SCAN relaxation, 2 runs (8 atoms, spin-polarised): 19 s (96 k-points, 4 steps) and 47 s (192 k-points, 9 steps) on 16 vCPUs.", "r²SCAN single point, 5 runs (8 atoms, spin-polarised): from 19 s (108 k-points, light settings) to 35 s (256 k-points, light settings) on 4 vCPUs (Intel Xeon), summing to 2.4 min.", "r²SCAN single point, 2 runs (spin-polarised): 6 s (16 atoms, 96 k-points, light settings) and 23 s (8 atoms, 8×8×8 k-mesh) on 16 vCPUs.", "r²SCAN relaxation, 2 runs (spin-polarised): 29 s (8 atoms, 108 k-points, 11 steps) and 81 s (16 atoms, 63 k-points, 13 steps) on 16 vCPUs (Intel Xeon).", "r²SCAN single point with band energies, 3 runs (8 atoms, 200 k-points, spin-polarised): from 7 s (bands at 20 k-points) to 28 s (bands at 216 k-points) on 16 vCPUs, summing to 43 s.", "r²SCAN single point with band energies (8 atoms, 4×4×4 k-mesh, bands at 16 k-points, spin-polarised): 20 s on 4 vCPUs (Intel Xeon).", "r²SCAN+SOC single point with band energies (8 atoms, 4×4×4 k-mesh, bands at 16 k-points): 21 s on 16 vCPUs (Intel Xeon).", "Together these used 2.4 vCPU-hours."]}}